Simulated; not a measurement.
{"formula": "La4Zr3O12", "space_group": "P1", "property": "refractive index and optical absorption", "method": {"name": "r²SCAN by independent particles, moved to HSE06's gap, without excitons, local fields, phonons or spin–orbit coupling", "program": "dft", "known_error": "In our tests on 54 crystals with direct gaps over 1.2 eV, it missed the refractive index measured below the gap by 3% on average, while Abbe numbers were about a quarter too high, and absorption near the edge was often only half the measured."}, "notes": ["r²SCAN misplaces the f levels of La, so the transitions from or to them are unreliable.", "The remaining notes are on the crystal's structure and ground state.", "The gap in r²SCAN is typically 20 to 30% too narrow, by our tests."], "values": {"refractive_index_at_long_wavelengths": 2.03, "electronic_permittivity": 4.14, "refractive_index_at_589_nm": 2.07, "refractive_index_at_589_nm_by_polarisation": {"at 57° from b": 2.05, "at 40° from c": 2.08, "at 35° from b": 2.09}, "birefringence_at_long_wavelengths": 0.04, "birefringence_at_589_nm": 0.044, "abbe_number": 39, "onset_of_direct_absorption_at_1_per_μm_eV": 5.63, "onset_above_band_gap_eV": 0.16, "onset_of_direct_absorption_at_10_per_μm_eV": 6.08, "direct_absorption_at_589_nm_per_μm": 0, "efficiency_of_an_ideal_solar_cell_0.5_μm_thick_by_direct_absorption_percent": 0.0}, "structure": {"cell": {"a": 6.622, "b": 6.635, "c": 6.638, "alpha": 98.03, "beta": 98.81, "gamma": 100.44}, "sites": [["La", "1a", 0, 0, 0], ["La", "1a", 0.0981, 0.2662, 0.5671], ["La", "1a", 0.4024, 0.788, 0.7201], ["La", "1a", 0.5629, 0.0938, 0.2636], ["Zr", "1a", 0.3245, 0.5352, 0.1561], ["Zr", "1a", 0.7177, 0.4068, 0.8758], ["Zr", "1a", 0.8445, 0.7008, 0.4631], ["O", "1a", 0.023, 0.3791, 0.9584], ["O", "1a", 0.1016, 0.9446, 0.6737], ["O", "1a", 0.1052, 0.5824, 0.4159], ["O", "1a", 0.275, 0.2513, 0.2676], ["O", "1a", 0.2855, 0.81, 0.0546], ["O", "1a", 0.3974, 0.4544, 0.8392], ["O", "1a", 0.5244, 0.7588, 0.4076], ["O", "1a", 0.6384, 0.0971, 0.9184], ["O", "1a", 0.663, 0.4872, 0.1846], ["O", "1a", 0.7522, 0.3183, 0.5696], ["O", "1a", 0.7701, 0.6994, 0.7692], ["O", "1a", 0.8801, 0.9529, 0.3097]], "relaxed_in": "r²SCAN", "starting_structure": "a guess, made by putting other elements into another crystal's structure, and relaxing or resizing it with learned potentials"}, "ground_state": {"method": "r²SCAN", "program": "dft", "energy_above_hull_meV_per_atom": 65, "magnetic_order": "none"}, "notes_on_the_results": {"notes": ["Every transition is moved up by 1.10 eV, which makes the least direct gap 5.54 eV, as in HSE06. The band gap in HSE06 is 5.47 eV, and without phonons nothing is absorbed between the two.", "The transition across r²SCAN's least direct gap, at Γ, is weak: its Kane energy 2|p|²/m is 0.07 eV, as a mean over polarisations. The first transition at that point whose mean Kane energy is 1 eV or more lies 1.29 eV higher.", "The polarisations' onsets lie close together: their spread, from where one reaches 1 per μm to where all do, is 0.04 eV.", "Up to 13 eV, the mean ε₂, smoothed, has peaks of 5.8 at 7.5 eV and 5.9 at 10.3 eV.", "The onsets share the error of HSE06's gap. In our tests on crystals other than halides to which it gave 4 to 6 eV, HSE06 missed 14 measured band gaps by 0.4 eV on average, nearly always too narrow, and 28 edges of absorption by as much, either way.", "The remaining notes are on the crystal's structure and ground state.", "Another structure of this formula, one built by analogy with a form of Y₄Zr₃O₁₂, in space group P-1, lies 24 meV per atom below the crystal."]}, "run_times": {"this_property": ["HSE06 single point with band energies (19 atoms, 3×3×3 k-mesh, bands at 10 k-points): 48 s on 16 vCPUs (AMD EPYC).", "r²SCAN single point with independent-particle optics, 2 runs (19 atoms, 75 k-points): 23 s (1 k-point for the optics, 97 empty bands) and 7.8 min (122 empty bands) on 16 vCPUs (AMD EPYC).", "Together these used 2.4 vCPU-hours."]}}